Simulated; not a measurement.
{"formula": "Cu3TaSe2S2", "space_group": "Cmm2", "property": "Pockels effect", "method": {"name": "r²SCAN perturbation theory for χ⁽²⁾, the Raman tensors, the Born charges and the vibrations at Γ, in a clamped cell at 0 K and at low optical frequency", "program": "The DFT code, with our own scripts for combining those by Veithen, Gonze and Ghosez's formula", "known_error": "In our tests on ten bulk crystals with gaps over 1.5 eV in r²SCAN, a main entry was typically 16% from the measured one and 0.6 to 1.3 times it, but three or four times off against films of AlN and GaN, and other entries were rougher."}, "notes": ["r is in Voigt's notation, with x, y and z along a, b and c. Symmetry gives the entries that aren't listed, and all change sign in the inverted crystal.", "Each largest value is over all polarisations of the light and directions of the field. The field's sense, which isn't given, is the one that makes r positive, and its parts' signs follow that.", "A field E changes the refractive index n by −n³rE/2.", "Copper's filled 3d levels lie too high in r²SCAN, which often makes the gap far too narrow, so the electrons' response may be several times too large.", "The values leave out spin–orbit coupling.", "The remaining notes are on the crystal's structure and ground state.", "r²SCAN puts Cu's and Ag's filled d levels too high, so such a compound's gap is typically 0.6 to 1.1 eV too narrow, and can close."], "values": {"largest_r_pm_per_V": 0.88, "largest_n3r_pm_per_V": 13.8, "largest_n3r_over_the_permittivity_along_the_field_pm_per_V": 2.12, "of_the_largest_r": {"light_polarised": "at θ = 50° from z and φ = 0° from x", "field": "at θ = 78° from z and φ = 0° from x", "electrons_part_pm_per_V": 0.97, "ions_part_pm_per_V": -0.09, "clamped_permittivity_along_the_field": 6.54, "vibrations_that_give_most": [{"frequency_cm-1": 273, "part_pm_per_V": -0.07, "kinetic_energy": "56% on Se, 22% on S and 18% on Ta"}, {"frequency_cm-1": 411, "part_pm_per_V": 0.07, "kinetic_energy": "90% on S"}, {"frequency_cm-1": 167, "part_pm_per_V": -0.03, "kinetic_energy": "50% on Se and 46% on Cu"}]}, "r_pm_per_V": {"r51": -0.88, "r13": -0.76, "r23": 0.61, "r33": 0.61, "r42": 0.56}, "electrons_parts_pm_per_V": {"r51": -0.95, "r13": -0.93, "r23": 0.71, "r33": 0.63, "r42": 0.71}, "ions_parts_pm_per_V": {"r51": 0.07, "r13": 0.17, "r23": -0.1, "r33": -0.02, "r42": -0.15}, "refractive_indices_for_light_polarised": {"along a": 2.512, "along b": 2.485, "along c": 2.484}}, "structure": {"cell": {"a": 7.772, "b": 8.015, "c": 5.574}, "sites": [["Cu", "2a", 0, 0, 0], ["Cu", "4c", 0.25, 0.25, 0.4826], ["Ta", "2a", 0, 0, 0.4961], ["Se", "4d", 0.258, 0, 0.7446], ["S", "4e", 0, 0.2335, 0.2534]], "relaxed_in": "r²SCAN", "starting_structure": "a calculated one from the Materials Project"}, "ground_state": {"method": "r²SCAN", "program": "dft", "energy_above_hull_meV_per_atom": 0, "magnetic_order": "none"}, "notes_on_the_results": {"notes": ["The electrons' response keeps r²SCAN's own gap, which is about 1.9 eV on its k-mesh, though a mesh can miss the band edges. The cell is clamped, as above its acoustic resonances, so the part that a piezoelectric strain adds is left out.", "The product n³r is largest for about the same light and field as r.", "The ratio of n³r to the clamped permittivity along the field is largest for about the same light and field as r."]}, "run_times": {"this_property": ["r²SCAN DFPT Raman tensors and χ⁽²⁾ with their ground state (8 atoms, 4×4×4 k-mesh, 6×6×6 k-mesh for the density and further k-points of its own for the field's response): 84 s on 16 vCPUs (AMD EPYC).", "r²SCAN DFPT Γ-point phonons, permittivity and Born charges with their ground state (8 atoms, 96 k-points, further k-points of its own for the field's response): 36 s on 16 vCPUs (AMD EPYC).", "Together these used 32 vCPU-minutes."]}}